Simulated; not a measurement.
{"fragment": "C", "formula": "C", "covered_by": "C*, 10 in the cell, or 9.0 a nm²", "face": "Mo(321)", "about": "Part of a network of reactions for the thermal atomic layer deposition of Mo on itself. The slab was cut from the crystal at rev-vdW-DF2's lattice (a = 3.149 Å), and is 8.2 Å thick, with its lowest 45% of atoms held. It has narrow (110) terraces, between close-packed steps. In rev-vdW-DF2's tests of this slab with Cl, CO and an adatom, a finer k-mesh than the energies' moved an energy of adsorption by up to 0.02 eV (0.9%), a wider cell (where the site was the same) by 0.010 eV (0.5%), and more held layers by 0.007 eV (0.4%), where the percentages are of those energies' mean size.", "method": "Plane-wave PAW DFT in our DFT code. rev-vdW-DF2 made the structures and vibrations, from starts that learned potentials proposed, and r²SCAN+rVV10, optB88-vdW and RPBE are single points on those structures. optB88-vdW is close kin to rev-vdW-DF2, so their agreement shows little. RPBE has no dispersion, so it binds large fragments too weakly, to the slab and to each other. A star marks what is adsorbed. Energies are electronic, with no zero-point energy unless they say so. PET-MAD ran with D3 dispersion. The slab is Mo66, with its lowest 30 atoms held, in a cell of 1.11 nm² by 22.5 Å, with a dipole correction. Its k-mesh is 2×2 shifted for structures and 3×3 for energies, which are extrapolated from a Gaussian smearing of 0.2 eV. Each energy had a search for lower electronic states. rev-vdW-DF2's also tested for a magnet, and the other methods have spin only where it found one. In a bond or a structure the slab's atoms are marked (s) and the layer's (l), and z is from the slab's highest atom under the layer alone. Atoms count as bonded within 1.22 times the sum of their covalent radii plus 0.1 Å, and hollows of different stacking aren't told apart. Wavenumbers are with the slab held still, so by the reduced mass the stretch of a bond to one of its atoms is too low, by up to about half where that atom is much the lighter. The layer is held still too, so the stretch of a heavy atom's bond to one of its light atoms can be several times too low. The layer's copies are spectators, and whatever the equation names is added to them. Every structure has that same count, which stay whole on the slab but are arranged anew, and its energy is taken against the layer alone, as its own search arranged it, which needn't be the lowest way. What is added can squeeze the spectators into the rest of a small cell, which can cost more than on a wide face at this coverage. Only a metal atom that is added, bare or in a complex, may bond to spectators, and not if one of its ligands is their like. Any other bond to one counts as another species, and so as another step. Whether such a layer would form, or last at a process's temperature, isn't tested here.", "the_layer_alone_in_rev-vdW-DF2": {"copies_by_their_bonds": {"C to 5 Mo": 8, "C to 4 Mo": 2}, "it_rebuilds_the_face": "It moves atoms of the slab by up to about 1.4 Å."}, "known_errors": ["Against 9 binding energies of H, O and small molecules on Ru, Rh and Ir, derived from measurements, the mean absolute error was 0.33 eV (29% of the mean size) in rev-vdW-DF2, 0.49 (43%) in r²SCAN+rVV10, 0.33 (29%) in optB88-vdW and 0.29 (25%) in RPBE. In rev-vdW-DF2, all of them were too strong. RPBE's error is mostly that of NH₃ and two alkanes, which it binds too weakly or not at all. In rev-vdW-DF2, 7 differences between them of over 0.2 eV (0.61 on average) were 25% off, and 100% had the right sign. So rev-vdW-DF2 missed our pass mark (0.2 eV and 25%, with differences under 50% off and 85% right in sign). Trends between faces are barely tested. No measured case had a halogen, a precursor or a large ligand, or was on Mo or a compound.", "That check is of clean faces. Among spectators only two values were checked, water's binding among O on Ru and CO's barrier to burning among O on Rh (with 0.44 of a layer, against the measured 0.5), and the mean absolute error was 0.18 eV (20% of the mean size) in rev-vdW-DF2, 0.33 (37%) in r²SCAN+rVV10, 0.18 (21%) in optB88-vdW and 0.27 (30%) in RPBE. These are too few for a pass.", "A lower arrangement may exist. A fragment that is no step's reactant has seldom had such a start.", "Of 161 random states and tops on covered faces, a search twice as long from another seed found one lower by over 0.1 eV for 29 (18%), by 1.12 eV at most, and only a higher one for 25. It found one for 1 of the 2 that had none.", "In 14 random cases with no spin in the narrower cells, VASP's r²SCAN+rVV10 gave the saddles' heights over their two ends within 0.008 eV of this program's on average (1.0% of their mean size), and 0.04 eV at worst."], "search": "The learned potential PET-MAD relaxed 124 starts, and then 96 changes to the lowest. Some were set aside, as two spectators came within bonding distance (44 starts); it bonded to a spectator (29 starts); one of the slab's atoms left its site (4 starts). Another learned potential relaxed the lowest again. DFT relaxed 5 of the proposed structures. The given state is from one that was taken from the path of a step.", "reaction": "CH4(g) → C* + 2 H2(g)", "its_energy_eV": {"covered": {"rev-vdW-DF2": 0.71, "r²SCAN+rVV10": 0.72, "optB88-vdW": 0.9, "RPBE": 1.18, "range": "0.47 eV, 54% of their mean size (0.19 eV without RPBE)", "signs": "agree"}, "clean": {"rev-vdW-DF2": 0.99, "r²SCAN+rVV10": 1.09, "optB88-vdW": 1.03, "RPBE": 1.34}}, "rise_from_the_clean_face_eV": {"rev-vdW-DF2": -0.28, "r²SCAN+rVV10": -0.37, "optB88-vdW": -0.13, "RPBE": -0.16, "range": "0.24 eV, 102% of their mean size (0.24 eV without RPBE)", "signs": "agree"}, "in_rev-vdW-DF2": {"bonded": "C to 4 Mo", "bonded_on_the_clean_face": "C to 4 Mo", "bonds_to_the_slab_Å": {"C1–Mo(s)": [2.01, 2.02, 2.18, 2.39]}, "bader_charge_e": -1.22, "work_function_eV": {"the_layer_alone": 4.59, "with_it": 4.61}, "wavenumbers_cm-1": "308 455 719", "to_the_nearest_spectators_Å": ["C1–C(l) 2.96", "C1–C(l) 3.03", "C1–C(l) 3.15"], "structure_Å": "C1 0.00 0.00 0.61; Mo(s) -0.20 0.71 -1.67; Mo(s) 1.98 0.27 0.43; Mo(s) -1.89 -0.27 -0.04; Mo(s) 0.32 -2.01 -0.17; C(l) 1.88 1.20 -1.34; C(l) -1.77 -2.25 -0.39; C(l) 2.53 -1.69 -0.21"}, "notes_on_the_results": {"doubts": ["C*, with the layer, moves an atom of the slab by about 1.99 Å, so it doesn't simply lie on the face as that was cut."]}, "run_times": ["a search for a fragment's layers with the learned potential PET-MAD (84 atoms): 1,923 s on 16 vCPUs (AMD EPYC).", "anneals by molecular dynamics, and relaxations with a learned potential, and not DFT (76 atoms): 107 s on one shared H100.", "relaxations with a learned potential, and not DFT, 2 runs (76 to 77 atoms): 2 s each on one shared H100.", "rev-vdW-DF2 relaxation of a slab in our DFT code, 10 runs (76 to 77 atoms): 54 to 165 s each on 16 vCPUs (AMD EPYC, Intel Xeon).", "rev-vdW-DF2 single point on a slab in our DFT code, with a search for lower electronic states, 3 runs (76 to 77 atoms): 53 to 352 s each on 16 vCPUs (AMD EPYC, Intel Xeon).", "a search for a fragment's poses with the learned potential PET-MAD (67 atoms): 55 s on 16 vCPUs (Intel Xeon).", "a search for a fragment's poses among spectators with the learned potential PET-MAD (77 atoms): 845 s on 16 vCPUs (Intel Xeon).", "r²SCAN+rVV10 single point on a slab in our DFT code, with a search for lower electronic states, 2 runs (76 to 77 atoms): 125 to 156 s each on 16 vCPUs (AMD EPYC).", "optB88-vdW single point on a slab in our DFT code, with a search for lower electronic states, 2 runs (76 to 77 atoms): 45 to 65 s each on 16 vCPUs (AMD EPYC).", "RPBE single point on a slab in our DFT code, with a search for lower electronic states, 2 runs (76 to 77 atoms): 51 to 55 s each on 16 vCPUs (AMD EPYC, Intel Xeon).", "rev-vdW-DF2 force constants of an adsorbate by finite differences in our DFT code (77 atoms): 73 s on 16 vCPUs (AMD EPYC)."]}